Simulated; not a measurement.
{"formula": "C4H4N8O2", "space_group": "P2_1/c", "property": "refractive index and optical absorption", "method": {"name": "r²SCAN+rVV10 by independent particles, moved to HSE06's gap, without excitons, local fields, phonons or spin–orbit coupling", "program": "dft", "known_error": "In our tests on three crystals of molecules or rare-gas atoms the refractive index was 6 to 9% too high, partly because their relaxed cells are denser than the measured ones."}, "notes": ["Local fields, which are strong in a molecule or a molecular ion, would lower the index most along its bonds, and can halve the birefringence, though they hardly changed a carbonate's.", "The onsets rest on HSE06's gap, which is too narrow in such crystals, and leave out excitons, which lower a real edge and so take back much of that error, or reverse it. In our two tests, that gap lay 0.3 and 0.4 eV above the measured edge of absorption.", "Coordinates of k are in the reciprocal axes of the conventional cell.", "The remaining notes are on the crystal's structure and ground state.", "In a crystal of molecules, the gap in r²SCAN+rVV10 was typically 35 to 45% narrower than by G₀W₀ in our tests."], "values": {"refractive_index_at_long_wavelengths": 1.84, "electronic_permittivity": 3.38, "refractive_index_at_589_nm": 1.92, "refractive_index_at_589_nm_by_polarisation": {"at 43° from c": 1.49, "along b": 1.91, "at 25° from a": 2.29}, "birefringence_at_long_wavelengths": 0.651, "birefringence_at_589_nm": 0.801, "abbe_number": 10, "onset_of_direct_absorption_at_1_per_μm_eV": 3.44, "onset_above_band_gap_eV": 0.13, "onset_of_direct_absorption_at_10_per_μm_eV": 3.47, "direct_absorption_at_589_nm_per_μm": 0, "efficiency_of_an_ideal_solar_cell_0.5_μm_thick_by_direct_absorption_percent": 1.4}, "structure": {"cell": {"a": 7.575, "b": 6.288, "c": 7.656, "beta": 108.13}, "sites": [["C", "4e", 0.2151, 0.1411, 0.1578], ["C", "4e", 0.2774, 0.706, 0.6208], ["H", "4e", 0.0051, 0.0486, 0.2706], ["H", "4e", 0.3381, 0.6527, 0.0845], ["O", "4e", 0.2179, 0.1652, 0.6558], ["N", "4e", 0.1074, 0.0039, 0.2171], ["N", "4e", 0.1448, 0.7052, 0.694], ["N", "4e", 0.3281, -0.0008, 0.0958], ["N", "4e", 0.4588, 0.0744, 0.0251]], "relaxed_in": "r²SCAN+rVV10", "starting_structure": "a measured one from the Crystallography Open Database"}, "ground_state": {"method": "r²SCAN+rVV10", "program": "dft", "energy_above_hull_meV_per_atom": 351, "magnetic_order": "none"}, "notes_on_the_results": {"notes": ["Every transition is moved up by 0.95 eV, which makes the least direct gap 3.44 eV, as in HSE06. The band gap in HSE06 is 3.31 eV, and without phonons nothing is absorbed between the two.", "The transition across r²SCAN+rVV10's least direct gap, at a point near k = (0, 0.25, 0), is weak: its Kane energy 2|p|²/m is 0.09 eV, as a mean over polarisations. No transition at that point up to 3.0 eV higher has a mean Kane energy of 1 eV. But absorption is strong just above that gap, so the transition across the least direct gap doesn't describe the edge.", "The polarisations' onsets lie close together: their spread, from where one reaches 1 per μm to where all do, is 0.01 eV.", "Up to 10 eV, the mean ε₂, smoothed by 0.1 eV, has 5 peaks, of which the lowest in energy and the most prominent are 6.6 at 3.6 eV, 1.8 at 5.2 eV, 4.2 at 7.5 eV and 2.0 at 9.2 eV."]}, "run_times": {"this_property": ["HSE06 single point with band energies (36 atoms, 30 k-points, bands at 8 k-points): 21 s on 16 vCPUs (AMD EPYC).", "r²SCAN+rVV10 single point with independent-particle optics (36 atoms, 60 k-points, 30-point k-mesh for the optics, 158 bands, k·p interpolation between the k-points): 22 s on 16 vCPUs (AMD EPYC).", "r²SCAN+rVV10 single point with independent-particle optics (36 atoms, 60 k-points, 1 k-point for the optics, 47 empty bands): 15 s on 16 vCPUs (AMD EPYC).", "Together these used 15 vCPU-minutes."]}}